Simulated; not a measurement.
{"formula": "NiAgZn6", "space_group": "P4/mmm", "property": "orbital make-up of the electronic states", "method": {"name": "r²SCAN, with Löwdin's projections of the states", "program": "our DFT code", "known_error": "In our tests on 61 crystals, our DFT code and VASP agreed within 0.05 eV on a centre and 1 point on a share nine times in ten, but another choice of orbitals often changes a share by 10 to 60% of itself, and typically moves a centre by 0.1 eV, or by 0.3 for an early metal's d and 0.7 for a metal's p."}, "notes": ["Our DFT code projects the states on free atoms' orbitals, made orthogonal by Löwdin's method, and our own script averages over energy, so counts and shares are approximate.", "A shell's centre is the mean energy of the middle 80% of its filled states, over all its element's atoms, and its marks are the means around their 10% and 90% points. Its count includes its share of the bonds, so a formally empty shell has one too.", "In our tests against measurement (in arXiv:1505.05245 and arXiv:2007.11150), r²SCAN put the d states of Zn and Cd 1.6 to 3.2 eV too high.", "Energies are from the Fermi level, and states are counted down to −12 eV, or −17 for Zn 3d. A shell may have gaps between its marks, so its centre is a mean and needn't be a level. Weight in a distant band can pull a mark far out, and the centre too.", "Densities of states are of both spins, and are converged to about 5%, except beside narrow peaks and in dips. Those at the Fermi level are averaged over about 0.1 eV, so beside a steep edge they take in its tail."], "caution": "Some of these results are doubtful; see the notes after them.", "structure": {"cell": {"a": 3.786, "c": 7.625}, "sites": [["Ni", "1a", 0, 0, 0], ["Ag", "1b", 0, 0, 0.5], ["Zn", "1c", 0.5, 0.5, 0], ["Zn", "1d", 0.5, 0.5, 0.5], ["Zn", "4i", 0, 0.5, 0.2325]], "relaxed_in": "r²SCAN", "starting_structure": "a calculated one from the Alexandria database"}, "values": {"filled_shells": {"Ni 3d": {"electrons_per_atom": 9.1, "centre_eV": -1.84, "lower_mark_eV": -3.1, "upper_mark_eV": -0.9}, "Ag 4d": {"electrons_per_atom": 9.8, "centre_eV": -5.75, "lower_mark_eV": -7.5, "upper_mark_eV": -4.8}, "Zn 3d": {"electrons_per_atom": 10.0, "centre_eV": -7.89, "lower_mark_eV": -8.5, "upper_mark_eV": -7.2}}, "states_at_the_fermi_level_per_eV_per_atom": 0.24, "mean_states_per_eV_per_atom_in_ranges_from_the_fermi_level": {"−1.5 to 0 eV": 0.48, "−0.3 to 0 eV": 0.28, "0 to 0.3 eV": 0.21, "0 to 1.5 eV": 0.25}, "shares_at_the_fermi_level_percent": {"Ni 3d": 19, "Zn 3d": 2, "Ag 4d": 1, "the rest": 78}, "states_at_the_fermi_level_per_eV_per_atom_of_its_element": {"Ni 3d": 0.37, "Ag 4d": 0.029, "Zn 3d": 0.005}}, "ground_state": {"method": "r²SCAN", "program": "our DFT code", "energy_above_hull_meV_per_atom": 61, "magnetic_order": "none"}, "notes_on_the_results": {"notes": ["Within 1.5 eV of the Fermi level the density of states, per eV and atom and averaged over about 0.1 eV, is highest (0.81) at −1.40 eV. It stays above half of that from −2.93 to −0.73 eV, which reaches beyond those 1.5 eV. Within 1.5 eV of the Fermi level it is lowest (0.20) at +0.30 eV.", "The rest of the states lies in shells that aren't named, such as most elements' outer s, or in no orbital, as between the atoms. At the Fermi level it is so large that the named shells are a poor description. Most metals' empty p shells aren't projected on, so their neighbours' counts and shares take in part of that weight."]}, "run_times": {"this_property": ["Our DFT code, r²SCAN single point with density of states (8 atoms, 405 k-points, 2,601-point k-mesh for the density of states): 36 s on 4 vCPUs (AMD EPYC)."]}}